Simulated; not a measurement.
{"title": "A matched pair for the selective deposition of Ru: Ru(dmbd)(CO)₃, with no inhibitor, on hydroxylated Si and on SiOCH", "precursor": "Ru(dmbd)(CO)₃ [tricarbonyl(2,3-dimethylbutadiene)ruthenium]", "co-reactant": "H₂ [hydrogen]", "series": ["Selective deposition: Ru(dmbd)(CO)₃ [tricarbonyl(2,3-dimethylbutadiene)ruthenium], with no inhibitor, on two surfaces. The first is each member in turn, and the second is methylated amorphous SiO₂ (a model of SiOCH), with 2.8 Si–CH₃ and 1.4 OH per nm²"], "method": "Plane-wave PAW DFT, on periodic slabs. Learned potentials quenched any glass and proposed the poses and paths, and r²SCAN+rVV10 refined the lowest, so it gives the structures, bond lengths and charges. The other functionals' energies are single points on those structures, with hybrids only where the slab has a gap. A lower pose or path may exist, and only a few sorts of first reaction were searched.", "known_errors": "Such calculations failed our test of whether they predict a measured selectivity. A kinetic rule, which we fixed beforehand, turned their energies into a call of growth on one surface, on the other, or with no selectivity. It was right for 22 of 50 published cases (44%), where always saying “no selectivity” is right for 25. Of the 25 selective cases it got 6 and had 3 backwards, and it called 9 of the other 25 selective. Where all the functionals agreed it was right for 19 of 38. On 24 further cases it got 11, as does that same guess. This tests the slabs, the energies and that rule together, and says nothing of any one energy's accuracy. The simpler comparisons of rates that are given here weren't tested themselves, and neither they nor the methods' agreement should be read as a forecast of whether or where a film grows. Each surface is one small, ideal patch, which is taken to stay as it is. A rate is that of the most reactive site that was found, however scarce, so a face with few such sites can seem as reactive as one with many. Steps, grain boundaries, dirt, later reactions, the precursor's decomposition in the gas and the growth of nuclei are left out, so a ratio of first steps' rates isn't a film's selectivity. This method's transition states missed our check against measurements: r²SCAN+rVV10 put 18 of 19, mostly of small molecules on silicon and metals, lower against the gas than experiments do, and was off by 0.38 eV on average (76% of their mean size, or 3.7 decades in a rate at 250 °C), and rev-vdW-DF2 by 0.30 eV (59%). A second check judged r²SCAN+rVV10's mean errors by pass marks that we fixed beforehand. Its measurements are mostly of small molecules, and its desorptions mostly of weakly bound ones, near 200 K. The 55 free-energy barriers to desorption from metals were 22% off, mostly too high, which passes, but is no better than guessing one value for all (rev-vdW-DF2 was 30% off, mostly too low, and misses). Without Au and Ag r²SCAN+rVV10's error is 32%, which would miss. The 31 on bare oxides and graphite were 18% off, which passes (rev-vdW-DF2 was 29% off, and misses). The 20 prefactors of desorption were 1.5 decades off, mostly too high, which only just passes, but is no better than guessing one value for all. The 16 free-energy barriers to a first reaction on metals were 26% off, mostly too low, which misses (rev-vdW-DF2 was 26% off, mostly too low, and misses). The 14 free-energy barriers to a layer's decomposition on metals were 51% off, mostly too high, which misses, and is no better than guessing one value for all (rev-vdW-DF2 was 50% off, and misses). The worst was four times too high, in a perfect layer that left its fragments no free site, and 3 more layers gave no value. The 10 chances that a precursor reacts at a collision were 4.2 decades off, too high in 8, which misses, and is no better than guessing one value for all (rev-vdW-DF2 was 4.0 decades off, too high in 8, and misses). About half of those references are our estimates from the dose that saturates a face, whereas the calculation is for its best site. The 12 chances that H₂ or CH₄ reacts at a collision with a metal were 1.6 decades off, too high in 12, which passes (rev-vdW-DF2 was 1.0 decades off, too high in 10, and passes). The 43 full layers' densities were 27% off, which misses. On metals the outcome was right for 42 of 43 molecules that react on heating, and 18 of 27 that leave whole, which misses. Another 5 of its slowest cases hadn't ended. No rate was checked for a precursor of Mo, Ru or Hf, on a native oxide, or for any precursor on a layer. The SiOCH slab may not be in its lowest form. ", "definitions": "Energies are electronic ones, in eV, with no zero-point term. A binding energy, a top and a reaction energy count from the surface and the molecule apart, and are negative where they lie lower. A reaction's top is its highest saddle, or what stands in for one, and its products may lie higher still. Its barrier is that top above the whole molecule's bound state, as it's given. No barrier was searched between that state and the gas or a path's start, so the desorption barrier is taken as the binding's size. A reaction's values are those of the site where its path was followed, and its product may lie lower at another. A table of the fastest reaction's rates takes each method's own fastest at each temperature. A star marks what is bound to the surface, and ·H a molecule or ligand that has taken up a hydrogen.", "rates": {"about": "Rates are by transition-state theory, from each named method's energies on r²SCAN+rVV10's structures, with a value for each temperature. The spread is the range of the methods' logarithms. rev-vdW-DF2 and optB88-vdW are close kin, so their agreement shows little. Gases are ideal, with their translation, rigid rotation, symmetry number and spin. Calculated vibrations are r²SCAN+rVV10's harmonic ones, of the whole molecule and of the surface's light atoms that it engages. A small imaginary one counts as real, and any under 50 cm⁻¹ is raised to that. Estimated vibrations come from a rule of ours, which turns a gas's rigid motions into soft vibrations and is fitted to calculated ones, so their prefactors are only typical ones. On 919 calculated states, most of them outside that fit, it misses the free energy's thermal part by 12% on average (about 13-fold in a rate at 280 °C), and by far more with bulky ligands, so it's shifted to match a like calculated state where there is one. Where H₂ meets a precursor's fragment, the estimate for a top or an added product is instead the median of the like calculated ones, which misses those by 7% on average. Every site is taken to cover 0.2 nm², to match the calculated one, to ignore its neighbours and to trap each molecule that strikes it while it's empty. Desorption follows from that by detailed balance. “At once” marks a constant over kT/h, about 10¹³ s⁻¹, where this theory fails and no spread is given. A reaction's rate is how fast an unreacted site is converted for good, if that were its only reaction. A product can fall back until its by-product leaves, or until a further step uses it up, which is assumed to take a second. Only the time that a site spends unreacted is counted, so a rate can exceed that step's. The rate includes the wait for a molecule, so it can't exceed the collisions, and methods that all reach that limit may still differ on the barrier. Tunnelling, other conformers and a weakly bound molecule's free gliding are left out, so the spread isn't the whole error. These are single steps on an ideal face, and not rates of growth.", "celsius": [150, 250, 350], "pressures_Pa": {"precursor": 10, "co-reactant": 100}}, "surfaces": {"hydroxylated Si": {"is": "Si(100)-(2×1), with one OH and one H on each dimer, and every OH on the same side of the row", "slab's_band_edges_from_the_vacuum_eV": {"r²SCAN+rVV10": {"highest_filled": -4.92, "lowest_empty": -3.38}, "HSE06-D3(BJ)": {"highest_filled": -5.22, "lowest_empty": -3.23}}}, "SiOCH": {"is": "methylated amorphous SiO₂ (a model of SiOCH), with 2.8 Si–CH₃ and 1.4 OH per nm²", "note": "This is one patch of 1.5 nm² of one glass, whose sites differ from each other and from other patches'. It has strained small rings, and hollows about 5 Å deep. Its methyls are all on top, where a real low-k film also has them inside, and often pores.", "slab's_band_edges_from_the_vacuum_eV": {"r²SCAN+rVV10": {"highest_filled": -7.73, "lowest_empty": -1.43}, "HSE06-D3(BJ)": {"highest_filled": -8.57, "lowest_empty": -1.24}}}}, "precursor_on_the_clean_surfaces": {"hydroxylated Si": {"cell": "1.18 nm², 84 atoms before the gas, 2×2 k-points and 540 eV", "doubts": ["Some of these results are doubtful; see the notes after them."], "whole_molecule": {"held_by": "2 hydrogen bonds between its O and the face's H", "shortest_distances_Å": {"its O to the face's H": 2.0}, "binding_energy_eV": {"r²SCAN+rVV10": -0.7, "rev-vdW-DF2": -0.63, "optB88-vdW": -0.85, "HSE06-D3(BJ)": -0.73, "ωB97M-V": -0.73, "spread": "0.22 eV (31%)"}, "vibrations": "calculated", "desorption": {"log10_prefactor_per_second_at_250_C": 18.1, "log10_rate_constant_per_second": {"r²SCAN+rVV10": [11.1, 12.4, "at once"], "rev-vdW-DF2": [12.0, "at once", "at once"], "optB88-vdW": [9.3, 11.0, 12.2], "HSE06-D3(BJ)": [10.7, 12.1, 13.1], "ωB97M-V": [10.7, 12.2, 13.1], "spread": [2.7, null, null]}}}, "fastest_reaction_by_r²SCAN+rVV10_at_250_C": {"equation": "Ru(dmbd)(CO)₃ → Ru(dmbd)(CO)₂* + CO", "sort": "loss of its CO to the gas", "lengths_at_its_top_Å": {"Ru–C, parting": 2.56, "Ru–O, forming": 2.59}, "barrier_eV": {"r²SCAN+rVV10": 1.72, "rev-vdW-DF2": 1.71, "optB88-vdW": 1.67, "HSE06-D3(BJ)": 1.77, "ωB97M-V": 1.64, "spread": "0.13 eV (8%)"}, "top_eV": {"r²SCAN+rVV10": 1.01, "rev-vdW-DF2": 1.08, "optB88-vdW": 0.83, "HSE06-D3(BJ)": 1.04, "ωB97M-V": 0.91, "spread": "0.25 eV (25%)"}, "reaction_energy_with_the_by_product_in_the_gas_eV": {"r²SCAN+rVV10": 0.91, "rev-vdW-DF2": 0.97, "optB88-vdW": 0.75, "HSE06-D3(BJ)": 0.8, "ωB97M-V": 0.55, "spread": "0.42 eV (46%)"}, "desorption_barrier_of_the_by_product_eV": {"r²SCAN+rVV10": 0.12, "rev-vdW-DF2": 0.08, "optB88-vdW": 0.14, "HSE06-D3(BJ)": 0.12, "ωB97M-V": 0.07, "spread": "0.07 eV (58%)"}, "vibrations": "calculated and estimated", "log10_prefactor_per_second_at_250_C": 13.2}, "log10_rate_of_the_fastest_reaction_per_site_per_second": {"r²SCAN+rVV10": [-10.9, -11.4, -9.7], "rev-vdW-DF2": [-12.9, -12.0, -10.2], "optB88-vdW": [-9.4, -9.6, -8.2], "HSE06-D3(BJ)": [-10.6, -10.6, -9.9], "ωB97M-V": [-12.0, -10.4, -8.9], "spread": [3.5, 2.4, 2.0]}, "other_reactions": [{"equation": "O–H* + Ru(dmbd)(CO)₃ → O–Ru(CO)₃(dmbd·H)*", "doubts": ["Some of these results are doubtful; see the notes after them."], "r²SCAN+rVV10": {"top_eV": 0.67, "reaction_energy_eV": -0.48}, "notes_on_the_results": {"doubts": ["At 250 °C its product mostly falls back.", "Its saddle is very loose, or another motion's."]}}, {"equation": "Si–H* + Ru(dmbd)(CO)₃ → Si–Ru(CO)₃(dmbd·H)*", "doubts": ["Some of these results are doubtful; see the notes after them."], "r²SCAN+rVV10": {"top_eV": 0.74, "reaction_energy_eV": -0.45}, "notes_on_the_results": {"doubts": ["At 250 °C its product mostly falls back.", "Its saddle is very loose, or another motion's."]}}], "notes_on_the_results": {"doubts": ["D3's coefficients for Ru switch near these structures, by a step of about 0.10 eV for each such atom, so HSE06-D3(BJ)'s values are less sure."]}}, "SiOCH": {"cell": "1.45 nm², 109 atoms before the gas, 1×1 k-points and 540 eV", "whole_molecule": {"held_by": "1 hydrogen bond between its O and the face's H", "shortest_distances_Å": {"its O to the face's H": 2.14}, "bader_charge_of_the_bound_molecule_e": 0.0, "binding_energy_eV": {"r²SCAN+rVV10": -0.69, "rev-vdW-DF2": -0.59, "optB88-vdW": -0.89, "HSE06-D3(BJ)": -0.77, "ωB97M-V": -0.72, "spread": "0.30 eV (43%)"}, "vibrations": "calculated", "desorption": {"log10_rate_constant_per_second": {"r²SCAN+rVV10": [11.8, "at once", "at once"], "rev-vdW-DF2": [12.9, "at once", "at once"], "optB88-vdW": [9.3, 11.1, 12.3], "HSE06-D3(BJ)": [10.8, 12.3, "at once"], "ωB97M-V": [11.3, 12.7, "at once"], "spread": [3.6, null, null]}}}, "fastest_reaction_by_r²SCAN+rVV10_at_250_C": {"equation": "O–H* + Ru(dmbd)(CO)₃ → O–Ru(CO)₃(dmbd·H)*", "doubts": ["Some of these results are doubtful; see the notes after them."], "sort": "addition of the face's O–H to its dmbd ligand and its Ru", "lengths_at_its_top_Å": {"O–H, parting": 1.56, "H–C, forming": 1.22, "Ru–O, forming": 2.97}, "bader_charge_of_the_gas's_atoms_at_its_end_e": 0.7, "barrier_eV": {"r²SCAN+rVV10": 1.22, "rev-vdW-DF2": 1.19, "optB88-vdW": 1.19, "HSE06-D3(BJ)": 1.28, "ωB97M-V": 1.23, "spread": "0.09 eV (7%)"}, "top_eV": {"r²SCAN+rVV10": 0.53, "rev-vdW-DF2": 0.6, "optB88-vdW": 0.3, "HSE06-D3(BJ)": 0.51, "ωB97M-V": 0.5, "spread": "0.30 eV (57%)"}, "reaction_energy_eV": {"r²SCAN+rVV10": -0.7, "rev-vdW-DF2": -0.55, "optB88-vdW": -0.91, "HSE06-D3(BJ)": -0.66, "ωB97M-V": -0.73, "spread": "0.36 eV (51%)"}, "vibrations": "calculated", "log10_prefactor_per_second_at_250_C": 12.1, "notes_on_the_results": {"doubts": ["By r²SCAN+rVV10 at 250 °C its product mostly falls back, so its rate rests on the assumed further step, and would be higher if that is quicker.", "A path with a saddle 0.34 eV lower was passed over, for its poorer product or its other stages."]}}, "log10_rate_of_the_fastest_reaction_per_site_per_second": {"r²SCAN+rVV10": [-9.1, -9.5, -9.6], "rev-vdW-DF2": [-10.1, -10.9, -9.9], "optB88-vdW": [-6.3, -7.4, -7.6], "HSE06-D3(BJ)": [-9.0, -9.9, -9.7], "ωB97M-V": [-8.7, -9.1, -9.5], "spread": [3.8, 3.5, 2.3]}, "other_reactions": [{"equation": "Ru(dmbd)(CO)₃ → Ru(dmbd)(CO)₂* + CO", "r²SCAN+rVV10": {"top_eV": 0.94, "reaction_energy_with_the_by_product_in_the_gas_eV": 1.06}}]}}, "co_reactant_on_what_the_precursor_leaves_at_250_C": {"SiOCH": {"the_fragment": "It's the product of O–H* + Ru(dmbd)(CO)₃ → O–Ru(CO)₃(dmbd·H)*. The fragment is taken as given. By r²SCAN+rVV10 at 250 °C and 10 Pa it forms at 10^-7.8 s⁻¹ for each site, and falls back at 10^1.6 s⁻¹. ·H₂ marks a ligand that has taken up two hydrogens. An atom that is called the face's may be the fragment's.", "cell": "1.45 nm², 132 atoms before the gas, 1×1 k-points and 540 eV", "whole_molecule": {"held_by": "no bond or hydrogen bond, going by distances", "shortest_distances_Å": {"its H to the face's O": 2.68}, "bader_charge_of_the_bound_molecule_e": 0.0, "binding_energy_eV": {"r²SCAN+rVV10": -0.07, "rev-vdW-DF2": -0.08, "optB88-vdW": -0.1, "HSE06-D3(BJ)": -0.08, "ωB97M-V": -0.08, "spread": "0.03 eV"}, "vibrations": "calculated", "desorption": {"log10_prefactor_per_second_at_250_C": 12.6, "log10_rate_constant_per_second": {"r²SCAN+rVV10": [12.8, 12.8, 12.7], "rev-vdW-DF2": [12.7, 12.7, 12.7], "optB88-vdW": [12.4, 12.5, 12.5], "HSE06-D3(BJ)": [12.7, 12.7, 12.6], "ωB97M-V": [12.7, 12.7, 12.7], "spread": [0.4, 0.3, 0.2]}}}, "fastest_reaction_by_r²SCAN+rVV10_at_250_C": {"equation": "Ru(CO)₃(dmbd·H)* + H₂ → RuH(CO)₃* + dmbd·H₂", "doubts": ["Some of these results are doubtful; see the notes after them."], "sort": "transfer of its hydrogen to the fragment's dmbd·H", "lengths_at_its_top_Å": {"H–H, parting": 1.06, "H–C, forming": 1.55, "Ru–H, forming": 1.7}, "barrier_eV": {"r²SCAN+rVV10": 1.05, "rev-vdW-DF2": 1.06, "optB88-vdW": 1.09, "HSE06-D3(BJ)": 0.91, "ωB97M-V": 1.07, "spread": "0.18 eV (17%)"}, "top_eV": {"r²SCAN+rVV10": 0.98, "rev-vdW-DF2": 0.98, "optB88-vdW": 0.98, "HSE06-D3(BJ)": 0.82, "ωB97M-V": 0.99, "spread": "0.17 eV (17%)"}, "reaction_energy_with_the_by_product_in_the_gas_eV": {"r²SCAN+rVV10": 0.89, "rev-vdW-DF2": 0.85, "optB88-vdW": 1.04, "HSE06-D3(BJ)": 0.66, "ωB97M-V": 0.86, "spread": "0.38 eV (43%)"}, "the_same_with_the_product_settled_to_a_lower_form_which_the_rates_do_not_use_eV": {"r²SCAN+rVV10": 0.75, "rev-vdW-DF2": 0.75, "optB88-vdW": 0.87, "HSE06-D3(BJ)": 0.5, "ωB97M-V": 0.71, "spread": "0.37 eV (49%)"}, "desorption_barrier_of_the_by_product_eV": {"r²SCAN+rVV10": 0.79, "rev-vdW-DF2": 0.71, "optB88-vdW": 0.96, "HSE06-D3(BJ)": 0.74, "ωB97M-V": 0.87, "spread": "0.25 eV (32%)"}, "vibrations": "calculated", "log10_prefactor_per_second_at_250_C": 11.5, "notes_on_the_results": {"doubts": ["A stretch of its way has no located saddle, and a higher one may lie there."]}}, "log10_rate_of_the_fastest_reaction_per_site_per_second": {"r²SCAN+rVV10": [-7.3, -4.9, -3.1], "rev-vdW-DF2": [-7.3, -4.8, -2.8], "optB88-vdW": [-6.9, -4.2, -2.4], "HSE06-D3(BJ)": [-5.4, -3.5, -2.1], "ωB97M-V": [-5.7, -3.1, -1.3], "spread": [1.9, 1.8, 1.8]}, "other_reactions": [{"equation": "Ru(CO)₃(dmbd·H)* + H₂ → RuH(CO)₃(dmbd·H)* + H*, with that H on an atom that held the fragment", "r²SCAN+rVV10": {"top_eV": 1.14, "reaction_energy_eV": 0.38}, "notes_on_the_results": {"doubts": ["At 250 °C its product mostly falls back."]}}, {"equation": "Ru(CO)₃(dmbd·H)* + H₂ → Ru(CO)₂(dmbd·H)(H₂)* + CO", "doubts": ["Some of these results are doubtful; see the notes after them."], "r²SCAN+rVV10": {"top_eV": 1.34, "reaction_energy_with_the_by_product_in_the_gas_eV": 1.06}, "notes_on_the_results": {"doubts": ["Its saddle is very loose, or another motion's."]}}]}}, "comparison": {"about": "These are calculated steps on ideal slabs, and no forecast of whether or where a film grows, even where the methods agree. A rule that we built on such steps called 22 of 50 published cases of selective deposition rightly (44%), where always saying “no selectivity” gets 25. What follows comes from the same states as the rates above. The precursor's uptake is how often an empty site gains it for at least a second. Where the bound molecule stays that long, every collision is assumed to count, less any that a calculated saddle before that state turns back. Otherwise it's the collisions times the chance of its likeliest reaction that leaves its central atom there. It has a range where a product can fall back or carry that atom off, or where the whole molecule, if it ignored its neighbours, would fill most sites but leaves within a second, as the further step that uses that state up takes a second or no time. Where r²SCAN+rVV10 has a by-product leave within that second, its calculated exit is the further step, and gives no range.", "log10_of_the_precursor's_uptake_on_hydroxylated Si_over_that_on_SiOCH": {"r²SCAN+rVV10": [-1.8, "-3.6 to 0.8", "-2.7 to 2.1"], "rev-vdW-DF2": ["-2.8 to -0.8", "-3.6 to 1.7", "-2.7 to 1.9"], "optB88-vdW": ["-3.1 to -1.7", "-4.0 to 0.6", "-3.1 to 1.6"], "HSE06-D3(BJ)": [-1.6, "-2.9 to 1.7", "-3.1 to 2.6"], "ωB97M-V": [-3.3, "-2.9 to -1.3", "-2.2 to 0.6"], "spread": [2.5, 3.0, 2.0]}, "at_250_C": "By r²SCAN+rVV10, on hydroxylated Si the precursor is taken up by reacting (Ru(dmbd)(CO)₃ → Ru(dmbd)(CO)₂* + CO), at under 10^-10 s⁻¹, or at about 10^-9 s⁻¹ if the product of another path (O–H* + Ru(dmbd)(CO)₃ → O–Ru(CO)₃(dmbd·H)*), which can fall back, is used up at once. On SiOCH the precursor is taken up by reacting (O–H* + Ru(dmbd)(CO)₃ → O–Ru(CO)₃(dmbd·H)*), at about 10^-9 s⁻¹, or at about 10^-8 s⁻¹ if that product, which can fall back, is used up at once. On SiOCH that reaction may have an easier way than the one that is given, so the rate may be too low. Its calculated uptake is left undecided between the two by r²SCAN+rVV10, rev-vdW-DF2, optB88-vdW and HSE06-D3(BJ), but at least tenfold faster on SiOCH by ωB97M-V. It's under 10^-4 s⁻¹ on both by all 5 methods."}}